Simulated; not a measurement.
{"formula": "Sr3Ni2Ge4", "space_group": "C2/m", "property": "plasma frequency and Fermi velocity", "method": {"name": "r²SCAN", "program": "The DFT code and BoltzTraP2 26.3.1", "known_error": "In our tests on 28 metals, its plasma frequencies missed the measured ones by 13% in the median and were mostly too high, most of all in the magnets Fe and FeSn, at 1.7 and 2.6 times the measured."}, "notes": ["BoltzTraP2 interpolated the bands from 5888 irreducible k-points. The sums over the Fermi surface are at 300 K, without spin–orbit coupling. The plasma frequency is Drude's, unscreened. All electrons are taken to have one mean free path λ, which isn't calculated. Correlations that make electrons heavier are left out."], "values": {"plasma_frequency_eV": 3.59, "rms_fermi_velocity_1e5_m_per_s": 5.61, "resistivity_times_mean_free_path_1e-16_ohm_m2": 23.3, "lowest_plasma_frequency_eV": 0.97, "highest_plasma_frequency_eV": 4.93, "resistivity_times_mean_free_path_along_best_axis_1e-16_ohm_m2": 12.7, "resistivity_times_mean_free_path_along_worst_axis_1e-16_ohm_m2": 186}, "structure": {"cell": {"a": 11.949, "b": 4.031, "c": 8.701, "beta": 95.05}, "sites": [["Sr", "2a", 0, 0, 0], ["Sr", "4i", 0.3347, 0, 0.3378], ["Ni", "4i", 0.3904, 0, 0.7213], ["Ge", "4i", 0.058, 0, 0.3811], ["Ge", "4i", 0.2833, 0, 0.9307]], "relaxed_in": "r²SCAN", "starting_structure": "a calculated one from the Alexandria database"}, "ground_state": {"method": "r²SCAN", "program": "dft", "energy_above_hull_meV_per_atom": 30, "magnetic_order": "none"}, "notes_on_the_results": {"notes": ["The plasma frequency is 4.93 eV along b, 3.67 at 19° from [10−1] and 0.97 along [101], with a root mean square of 3.59. On their own k-mesh, these sums have 0.36 states per eV and atom at the Fermi level.", "The resistivity times λ is 12.7 × 10⁻¹⁶ Ω m² along b, 22.4 at 20° from [10−1] and 186 at 2° from [101], with a harmonic mean of 23.3."]}, "run_times": {"this_property": ["r²SCAN single point with band energies, 13 runs (9 atoms, 240 k-points): from 16 s (bands at 320 k-points) to 72 s (bands at 1,472 k-points) on 16 vCPUs, summing to 8.6 min.", "BoltzTraP2, band interpolation and Boltzmann transport, 4 runs (9 atoms, 5 bands): from 3 s (112 irreducible k-points) to 16 s (2,074 irreducible k-points) on 4 vCPUs (Intel Xeon), summing to 26 s.", "BoltzTraP2, band interpolation and Boltzmann transport (9 atoms, 5 bands, 5,888 irreducible k-points): 76 s on 32 vCPUs (AMD EPYC).", "Together these used 3.0 vCPU-hours."]}}